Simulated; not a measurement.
{"formula": "KTlCl4", "space_group": "I4_1/a", "property": "quasiparticle band gap", "method": {"name": "G₀W₀ from r²SCAN, without phonons or spin–orbit coupling, but for the values that name the coupling", "program": "dft", "known_error": "In our tests on nine simple compounds of Tl, Pb or Bi, G₀W₀ from r²SCAN was 0.3 eV too wide on average with spin–orbit coupling."}, "notes": ["For the gap with spin–orbit coupling, each band edge is moved as the coupling moves it in r²SCAN.", "Excitons absorb light below this gap: in our calculations on halides by 0.1 eV in a network with a narrow gap, as in PbI₂, and by 0.5 to 2.3 eV where the gap is wide or the complexes are separate, as in NaCl, LiF and Cs₂TiBr₆.", "The DFT code gives the quasiparticle levels, and our own scripts extrapolate them in plane waves and k-points and interpolate them onto a denser mesh of k-points.", "Coordinates of k are in the reciprocal axes of the conventional cell."], "caution": "Some of these results are doubtful; see the notes after them.", "values": {"band_gap_eV": 5.0, "gap_type": "direct, or nearly so", "valence_top_at": "Γ", "conduction_bottom_at": "Γ", "least_direct_gap_eV": 5.0, "numerical_error_eV": 0.05, "quasiparticle_weight_at_valence_top": 0.77, "quasiparticle_weight_at_conduction_bottom": 0.82, "gap_between_the_same_states_in_r²SCAN_eV": 2.75, "gap_between_the_same_states_with_bare_exchange_eV": 10.7, "band_gap_with_spin_orbit_eV": 5.0, "least_direct_gap_with_spin_orbit_eV": 5.0}, "structure": {"origin_choice": 2, "cell": {"a": 6.888, "c": 14.901}, "sites": [["K", "4a", 0, 0.25, 0.125], ["Tl", "4b", 0, 0.25, 0.625], ["Cl", "16f", 0.1733, 0.0037, 0.7138]], "relaxed_in": "r²SCAN+rVV10", "starting_structure": "a measured one from the Crystallography Open Database"}, "ground_state": {"method": "r²SCAN+rVV10", "program": "dft", "energy_above_hull_meV_per_atom": 0, "band_gap_eV": 2.73, "band_gap_with_spin_orbit_eV": 2.72, "magnetic_order": "none"}, "notes_on_the_results": {"notes": ["G₀W₀ starts from r²SCAN without rVV10, whose gap on this structure is 2.75 eV.", "Other k-points, in another valley or along a flat band, lie so near an edge in energy that whether the gap is direct is too close to tell. Taken at face value, the valence band is 0.01 eV lower at the zone-boundary point k = (0, 0, 1) than at Γ.", "On 16 k-points, with the screening and the empty bands cut off at 100 eV, G₀W₀'s gap is an unconverged 4.93 eV. Extrapolating the mesh, from 8 and 16 points, changes that by −0.01 eV. Extrapolating the basis, by runs with harder PAW files and cutoffs of up to 260 eV on a coarser mesh, and by a remainder that is fitted to higher cutoffs in small cells, changes it by +0.08 eV. The numerical error is about ±0.05 eV, mostly from the basis.", "Spin–orbit coupling changes r²SCAN's gap by under 0.02 eV.", "The remaining notes are on the crystal's structure and ground state.", "Only estimates put some other structures of this formula higher, so one may still be lower. They rest on stored DFT results in the DFT code's r²SCAN, shifted by a fit to the scale of the DFT code's r²SCAN+rVV10. Only the shift depends on structures that a learned potential relaxed."]}, "run_times": {"this_property": ["G₀W₀@r²SCAN quasiparticle energies with their ground state, 3 runs (12 atoms): from 27 s (4 k-points, 853 bands, 100 eV screening cutoff) to 44 s (4 k-points, 922 bands, 105 eV screening cutoff) on 4 vCPUs (Intel Xeon), summing to 1.9 min.", "G₀W₀@r²SCAN quasiparticle energies with their ground state, 2 runs (12 atoms): 16 s (16 k-points, 853 bands, 100 eV screening cutoff) and 28 s (4 k-points, 1,759 bands, 165 eV screening cutoff) on 16 vCPUs (AMD EPYC).", "G₀W₀@r²SCAN quasiparticle energies with their ground state (12 atoms, 4 k-points, 3,423 bands, 260 eV screening cutoff): 62 s on 60 vCPUs (AMD EPYC).", "r²SCAN+rVV10 single point with band energies (12 atoms, 32 k-points, bands at 1 k-point): 9 s on 4 vCPUs (Intel Xeon).", "r²SCAN single point, 2 runs (12 atoms): 8 s (32 k-points) and 13 s (128 k-points) on 4 vCPUs (AMD EPYC).", "r²SCAN single point with band energies, 2 runs (12 atoms, 32 k-points): 8 s (bands at 4 k-points) and 16 s (bands at 34 k-points) on 4 vCPUs (AMD EPYC).", "r²SCAN+SOC single point with band energies (12 atoms, 32 k-points, with a search for the band edges over many further k-points): 11 s on 16 vCPUs (AMD EPYC).", "Together these used 88 vCPU-minutes."]}}